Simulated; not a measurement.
{"formula": "Ba3ZnON2", "space_group": "P4/mmm", "property": "band gap", "method": {"name": "HSE06, without phonons or spin–orbit coupling, but for the values that name the coupling", "program": "dft", "known_error": "In our tests on 150 semiconductors to which it gave 1 to 4 eV, HSE06 missed the measured gap by 0.3 eV on average, and was up to about 1 eV too narrow in ionic ones."}, "notes": ["In our tests on 16 gaps under 4 eV, HSE06 with the coupling was 0.2 eV narrower than measured on average, and it can be 1 eV narrower in an ionic crystal."], "structure": {"cell": {"a": 4.107, "c": 9.167}, "sites": [["Ba", "1a", 0, 0, 0], ["Ba", "2h", 0.5, 0.5, 0.2818], ["Zn", "1b", 0, 0, 0.5], ["O", "1c", 0.5, 0.5, 0], ["N", "2g", 0, 0, 0.3011]], "relaxed_in": "r²SCAN", "starting_structure": "a calculated one from the Materials Project"}, "values": {"band_gap_eV": 1.29, "gap_type": "direct", "valence_top_at": "A", "conduction_bottom_at": "A", "least_direct_gap_eV": 1.29, "band_gap_with_spin_orbit_eV": 1.21}, "ground_state": {"method": "r²SCAN", "program": "dft", "energy_above_hull_meV_per_atom": 9, "band_gap_eV": 0.67, "magnetic_order": "none"}, "notes_on_the_results": {"notes": ["The valence bands are as high at Z, to within 0.01 eV.", "The gap with spin–orbit coupling is HSE06's, less the 0.08 eV that the coupling takes from the gap in r²SCAN on this structure."]}, "run_times": {"this_property": ["HSE06 single point with band energies (7 atoms, 147 k-points, bands at 2 k-points): 38 s on 16 vCPUs (AMD EPYC).", "r²SCAN+SOC single point with band energies (7 atoms, 100 k-points, with a search for the band edges): 44 s on 16 vCPUs (AMD EPYC).", "Together these used 22 vCPU-minutes.", "Of these, the runs added for a study of the band edges with spin–orbit coupling used 12 vCPU-minutes."]}}